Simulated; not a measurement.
{"step": "Ir(acac)(CO)* → Ir(CO)* + acac*", "abbreviations": {"acac": "acetylacetonate, C5H7O2"}, "face": "Ir(211)", "about": "Part of a network of reactions for the thermal atomic layer deposition of Ir on itself. The slab was cut from the crystal at rev-vdW-DF2's lattice (a = 3.859 Å), and is 8.5 Å thick, with its lowest 50% of atoms held. It has (111) terraces three atoms wide, between (100) steps. In rev-vdW-DF2's tests of this slab with Cl, CO and an adatom, a finer k-mesh than the energies' moved an energy of adsorption by up to 0.008 eV (0.4%), a wider cell (where the site was the same) by 0.009 eV (0.5%), and more held layers by 0.02 eV (1.2%), where the percentages are of those energies' mean size.", "method": "Plane-wave PAW DFT in our DFT code. rev-vdW-DF2 made the structures and vibrations, from starts that learned potentials proposed, and r²SCAN+rVV10, optB88-vdW and RPBE are single points on those structures. optB88-vdW is close kin to rev-vdW-DF2, so their agreement shows little, and RPBE has no dispersion, so it binds large fragments too weakly. A star marks what is adsorbed. Each fragment is alone in its cell on a clean face, where a film that grows is crowded and rough. Energies are electronic, with no zero-point energy unless they say so. The slab is Ir120, with its lowest 60 atoms held, in a cell of 1.82 nm² by 25 Å, with a dipole correction. Its k-mesh is 2×2 shifted for structures and 2×2 shifted for energies, which are extrapolated from a Gaussian smearing of 0.2 eV. Each energy had a search for lower electronic states. rev-vdW-DF2's also tested for a magnet, and the other methods have spin only where it found one. Wavenumbers are with the slab held still, so by the reduced mass the stretch of a bond to one of its atoms is too low, by up to about half where that atom is much the lighter. Reactants and products are each at their lowest found, and apart, from runs that aren't among those timed here. Atoms count as bonded within 1.22 times the sum of their covalent radii plus 0.1 Å, and hollows of different stacking aren't told apart.", "search": "The learned potential PET-MAD began 32 scans, and refined the lowest, which it also tried at 24 other places. Another learned potential climbed from 32 copies of the lowest tops. DFT tried 3 of the lowest paths, and a lower one may exist. Moves between sites and conformers are taken to be faster than the step. One calculator jumped between all these structures, which is the likely cause of any warning on its trajectory's energy.", "known_errors": ["Against 15 barriers of small molecules on Ru, Rh, Ir and NiAl, derived from measurements (three are those of functionals that match molecular beams, one of them RPBE), the mean absolute error was 0.41 eV (46% of the mean size) in rev-vdW-DF2, 0.50 (55%) in r²SCAN+rVV10, 0.35 (39%) in optB88-vdW and 0.16 (18%) in RPBE. On average rev-vdW-DF2 put the 7 from the gas 0.56 eV (77%) too low, the 5 splittings on the surface 0.29 eV (31%) too low and the 3 recombinations 0.28 eV (22%) too high. In rev-vdW-DF2, 29 differences between them of over 0.2 eV (0.87 on average) were 58% off, and 86% had the right sign. So rev-vdW-DF2 missed our pass mark (0.2 eV and 25%, with differences under 50% off and 85% right in sign). RPBE met it. Trends between faces are barely tested. No measured case had a halogen, a precursor or a large ligand, or was on Mo or a silicide.", "In all 26 whole reactions that were checked against tabulated enthalpies (of metal halides, carbonyls and RuO₄), all four methods put the way from the gaseous precursor to the film too far uphill, by a mean 1.6 to 1.9 eV a molecule (47% to 57% of the mean size). Their spread doesn't show this error, and how it's shared among the steps is unknown.", "A random 162 steps were searched again on PET-MAD alone, about three times as hard and from another seed. In rev-vdW-DF2 its top was over 0.1 eV lower (about 14% of a typical barrier) in 24, and that much higher in 11. Only 10 of the lower ones were converged saddles that lead to the products, and those were at most 0.5 eV lower.", "As a test of the program alone, VASP made r²SCAN+rVV10 single points on the same structures for 1099 steps of smaller fragments without spin. Its barriers differed from our DFT code's by a mean 0.004 eV (0.6% of their mean size), and by at most 0.03."], "outcome": "The top is a saddle that was converged on DFT's forces, with a negative curvature along its mode. DFT relaxations from its two sides gave the structures before and after it. Those could stop at 0.05 eV/Å, so either may be a shelf and no true minimum.", "top_above_the_reactants_eV": {"rev-vdW-DF2": 0.4, "r²SCAN+rVV10": 0.46, "optB88-vdW": 0.32, "RPBE": 0.07, "range": "0.39 eV, 125% of their mean size (0.14 eV without RPBE)"}, "reaction_energy_eV": {"rev-vdW-DF2": -0.47, "r²SCAN+rVV10": -0.47, "optB88-vdW": -0.43, "RPBE": -0.73, "range": "0.30 eV, 57% of their mean size (0.04 eV without RPBE)", "signs": "agree"}, "rates": {"about": "By transition-state theory, at kT/h over the highest in free energy of the top and the two sides, with no tunnelling, diffusion or count of equivalent paths. Where two fragments meet, a constant is per site, and is to be multiplied by both coverages. The adsorbate's atoms vibrate harmonically on a rigid slab, with imaginary modes and those under 50 cm⁻¹ raised to that, which understates the entropy of what is loosely bound.", "°C": [200, 300, 400], "forward": {"rev-vdW-DF2_zero_point_change_to_the_top_eV": -0.02, "rev-vdW-DF2_prefactor_over_the_top_at_300_°C_per_s": "1.4e+14", "log10_rate_constant_per_s": {"rev-vdW-DF2": [10.1, 10.9, 11.4], "r²SCAN+rVV10": [9.4, 10.3, 10.9], "optB88-vdW": [10.9, 11.5, 12.0], "RPBE": [13.0, 13.1, 13.1], "range": [3.6, 2.8, 2.2], "range_without_RPBE": [1.5, 1.2, 1.1]}}, "backward": {"rev-vdW-DF2_zero_point_change_to_the_top_eV": -0.02, "rev-vdW-DF2_prefactor_over_the_top_at_300_°C_per_s": "6.7e+13", "log10_rate_constant_per_s": {"rev-vdW-DF2": [4.7, 6.4, 7.5], "r²SCAN+rVV10": [4.0, 5.8, 7.0], "optB88-vdW": [6.0, 7.4, 8.4], "RPBE": [4.9, 6.3, 7.3], "range": [2.0, 1.6, 1.4], "range_without_RPBE": [2.0, 1.6, 1.4]}}}, "in_rev-vdW-DF2": {"apart": {"Ir(acac)(CO)*": "Ir to 5 Ir; C to 1 Ir (×2); O to 1 Ir", "Ir(CO)*": "Ir to 5 Ir", "acac*": "C to 1 Ir (×2); O to 1 Ir (×2)"}, "along_the_path": {"before": {"eV_against_the_top_on_the_structures_mesh": -0.26, "parting_Ir1–O15_Å": 2.23, "bonded": "Ir to 4 Ir; C to 1 Ir (×2); O to 1 Ir"}, "top": {"eV_against_the_top_on_the_structures_mesh": 0.0, "parting_Ir1–O15_Å": 3.61, "bonded": "Ir to 5 Ir; O to 1 Ir; C to 1 Ir"}, "after": {"eV_against_the_top_on_the_structures_mesh": -0.01, "parting_Ir1–O15_Å": 3.7, "bonded": "Ir to 5 Ir; O to 1 Ir; C to 1 Ir"}}, "at_the_top": {"bonds_to_the_slab_Å": {"Ir1–Ir(s)": [2.6, 2.61, 2.64, 2.65, 2.79], "O7–Ir(s)": [2.05], "C8–Ir(s)": [2.15]}, "own_bonds_Å": {"C2–C6": 1.5, "C6–O7": 1.28, "C6–C8": 1.45, "C8–C10": 1.52, "C10–C11": 1.51, "C10–O15": 1.22, "Ir1–C16": 1.86, "C16–O17": 1.16}, "bader_charge_e": -0.3, "bader_charges_e": {"Ir1": 0.14, "C2": 0.0, "C6": 0.77, "O7": -1.05, "C8": -0.16, "C10": 0.98, "C11": -0.0, "O15": -1.1, "C16": 0.93, "O17": -1.09}, "work_function_eV": {"clean": 5.53, "with_it": 5.26}, "d_band_centre_of_the_bonded_atoms_when_clean_eV": -2.06, "largest_move_of_a_slab_atom_Å": 0.07, "wavenumbers_cm-1": "55i 29 38 50 65 73 74 83 93 106 111 127 133 201 282 318 363 401 432 443 493 500 537 599 624 800 880 921 967 970 989 994 1107 1178 1309 1327 1338 1378 1402 1413 1416 1432 1662 1971 2931 2935 2996 3004 3008 3027 3044", "structure_Å": "Ir1 0.00 0.00 0.81; C2 7.00 1.66 2.72; H3 7.78 0.96 2.41; H4 6.97 1.70 3.83; H5 7.23 2.67 2.36; C6 5.66 1.22 2.22; O7 5.53 -0.01 1.90; C8 4.55 2.16 2.17; H9 4.84 3.16 2.53; C10 3.21 1.72 2.73; C11 2.28 2.85 3.14; H12 1.25 2.60 2.84; H13 2.30 2.92 4.24; H14 2.56 3.82 2.71; O15 2.90 0.55 2.89; C16 0.15 -0.80 2.49; O17 0.23 -1.30 3.53; Ir(s) -0.10 1.43 -1.36; Ir(s) 0.47 -1.32 -1.39; Ir(s) 2.31 0.50 -0.67; Ir(s) -2.35 0.95 0.04; Ir(s) -1.81 -1.75 0.03; Ir(s) 4.73 -0.42 0.06; Ir(s) 4.17 2.31 0.06"}}, "notes": ["Whatever has over nine atoms other than H is in a wider cell than the rest. Each energy is taken against its own cell's clean slab."], "run_times": ["a search for a fragment's poses with the learned potential PET-MAD (137 atoms): 1,297 s on 16 vCPUs (AMD EPYC).", "a search for a step's saddles with the learned potential PET-MAD (137 atoms): 2,692 s on 16 vCPUs (AMD EPYC).", "rev-vdW-DF2 search for a saddle and its ends in our DFT code, with the learned potential PET-MAD choosing the steps, 2 runs (137 atoms): 1,619 to 4,216 s each on 16 vCPUs (AMD EPYC, Intel Xeon).", "rev-vdW-DF2 relaxation of a slab in our DFT code (120 atoms): 117 s on 16 vCPUs (AMD EPYC).", "rev-vdW-DF2 single point on a slab in our DFT code, with a search for lower electronic states, 3 runs (120 to 137 atoms): 74 to 3,332 s each on 16 vCPUs (AMD EPYC, Intel Xeon).", "r²SCAN+rVV10 single point on a slab in our DFT code, with a search for lower electronic states, 2 runs (120 to 137 atoms): 286 to 294 s each on 16 vCPUs (AMD EPYC).", "optB88-vdW single point on a slab in our DFT code, with a search for lower electronic states, 2 runs (120 to 137 atoms): 106 to 197 s each on 16 vCPUs (AMD EPYC).", "RPBE single point on a slab in our DFT code, with a search for lower electronic states, 2 runs (120 to 137 atoms): 81 to 87 s each on 16 vCPUs (AMD EPYC).", "searches for saddles and their ends with a learned potential, and not DFT (137 atoms): 51 s on one shared H100.", "rev-vdW-DF2 force constants of an adsorbate by finite differences in our DFT code, 3 runs (137 atoms): 1,720 to 2,541 s each on 16 vCPUs (AMD EPYC, Intel Xeon)."]}